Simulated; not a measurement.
{"film": "amorphous In–Ga–Zn oxide (In:Ga:Zn = 3:1:1)", "defect": "one added F", "series": "Added F atoms in amorphous In–Ga–Zn oxide (In:Ga:Zn = 3:1:1), from site to site", "method": "Plane-wave PAW DFT in our DFT code, at the one k-point (¼, ¼, ¼) and at the film's own fixed lattice. r²SCAN found the structures, with the middle of a smooth cutoff at 330 eV in the searches and then at 540 eV. HSE06, DD-PBE0 and HISS are single points at those structures, at 510 eV. DD-PBE0 has 1/ε∞ = 0.26 of exact exchange, by the film's calculated ε∞, and HISS is a double range-separated hybrid. An even number of electrons was relaxed without spin, and then tested for a lower magnetic state in r²SCAN, but not in the hybrids. \"HSE06, relaxed\" is no single point, but has each structure converged again in HSE06. At each charge DFT relaxed starting structures about the site. Where a first round of those gave a form of the wanted sort, with an even number of electrons, a learned potential proposed more. The lowest form of that sort was taken, which needn't be the lowest in the cell. Where hops were searched, it then settled, step by step, into any lower minimum that it reaches with its charge kept, either over less than 0.2 eV or, if that minimum is no hop away, by a way no higher than its lowest hop. The film wasn't annealed about it. Only the ion F⁻ was searched, between the film's atoms or in the place of an O that it pushes out. The first starts lay within about 3.5 Å of the chosen O, and were followed wherever they relaxed to. A formation energy has the Fermi level at the same method's conduction edge, counts F from ½F₂ at rest, and has Kumagai and Oba's correction for a charge's images. The edges are from a 2×2×2 mesh through Γ. Electrons that spread over more than a quarter of the atoms are the band's, and give no value. Atoms' charges and spins, lengths and harmonic wavenumbers are r²SCAN's, the last with all but the defect's own atoms held. A free energy adds the ideal gases, those atoms' modes and an O₂'s spin states, less the chosen O's three modes for each O of the film that those atoms include or replace, and no other change in the film's vibrations or edges. To see whether the glass itself had relaxed, each of r²SCAN's forms was undone and relaxed, which can miss a gain. A form one hop away wasn't, and may include one. It's the end of a hop that was recorded, and others may end lower. In, Ga and Zn count as bonded to O, F or N within 2.65, 2.35 and 2.5 Å, and to Cl within 0.35 more. Two anions are bonded within 2.1 Å, or 2.3 with Cl. A metal's count of O leaves out an added O₂. Its bond to O is broken or made if it passes that length by 0.15 Å on both sides. Coordinates are in Å from the middle of the defect's anions, or from the O that has most of a lone hole, as are a form's distances to the chosen site and to other forms. The film's change leaves out any atom that is added or taken out, with its bonds.", "film's_making": "The film is modelled by 8 cubic, periodic and stoichiometric cells of 168 atoms, with no surface and no hydrogen of their own. A learned potential cooled each from a melt, at 10 K/ps from 1,900 to 700 K, at no pressure. r²SCAN relaxed the cells to zero pressure, though a cube keeps a shear stress of about 1 GPa, and aged them: it put a vacancy (neutral, and +2) or a proton at each O, or a hydride beside each metal atom, relaxed, undid that and relaxed again, and kept any form that was over 0.04 eV lower with no O–O or metal–metal bond. A wider search can still find lower ones. A sputtered or ALD film isn't made so, and its structure may differ.", "known_errors": "At 30 sites of ten such defects in three compositions, r²SCAN's search was repeated with up to twice the starts and other random shakes. Of their 55 forms, 51 kept their energy within 0.05 eV. The other four differed by 0.3 to 0.5 eV (20 to 35% of r²SCAN's mean gap), two each way, so a search can miss a lower form. In cells four times as large, relaxed again in r²SCAN at the lower cutoff and with no new search, 55 formation energies moved by 0.13 eV, and 39 levels by 0.12 (root mean squares; both about 9% of that gap). Those of charged added O, of two holes and of two trapped electrons moved by up to 0.5. At the same structures, 16 r²SCAN levels differed in VASP by 0.04 eV, and 47 formation energies by 0.08 (root mean squares; 3 and 6% of that gap).", "lab_check": "No energy or level of this defect in an amorphous film was compared with a measurement, so those and their trends with composition are unchecked. In crystals, the enthalpies of making ZnF₂ and GaF₃ from their metals' oxides and F₂, with O₂ given off, were compared with measured ones, at 298 K and with r²SCAN's harmonic modes. HSE06's were 2.5% off (0.05 eV for each F; a root mean square), within our bar of 0.2 eV, r²SCAN's and DD-PBE0's 3%, and HISS's 6%. HSE06's gap of amorphous InGaZnO₄ is 21% under measured ones, and DD-PBE0's and HISS's are 8 to 9% over.", "cell": {"atoms": "In42 Ga14 Zn14 O98", "side_Å": 13.01, "film's_density_g/cm³": 6.27}, "site": "cell 4, site 160, an O that was chosen at random, apart from its cell's others", "cell's_gap_eV": {"r²SCAN": 1.3, "HSE06": 2.39, "DD-PBE0": 3.17, "HISS": 3.3, "HSE06, relaxed": 2.48}, "calculated_static_permittivity_in_the_correction": 13.9, "charges": [{"charge": "−1", "starting_structures": "54", "it_is": "a fluoride ion", "its_anions": [{"atom": "F", "its_metals_(and_how_many_O_each_has)": "In at 2.20 Å (5 O), In at 2.25 Å (4 O), Zn at 2.26 Å (5 O)", "Bader_charge_e": -0.81}], "from_the_chosen_site_Å": 7.95, "film's_change": {"furthest_move": "O by 2.87 Å", "move_over_0.5_Å": "4 O", "bonds_broken": "2 In–O and 1 Zn–O", "bonds_made": "3 In–O, 2 Ga–O and 2 Zn–O"}, "atoms_within_3.5_Å_xyz": "F 0.00 0.00 0.00; In 1.34 1.30 -1.17; In -0.17 0.13 2.24; Zn -0.35 -1.56 -1.59; O -0.43 2.39 -1.29; O -1.76 -1.17 1.89; O 1.29 -2.47 -0.99; O 0.89 -0.15 -2.82; O 1.31 -1.40 2.25; O 2.98 0.27 -0.24; In -3.04 -0.44 0.35; O 1.41 1.67 2.20; O -2.13 -2.25 -0.51; O -1.81 -0.55 -2.54; Zn 2.84 0.21 1.71; O -1.65 1.58 2.56", "its_own_atoms'_wavenumbers_cm⁻¹": [350, 243, 187], "formation_energy_eV": {"r²SCAN": -2.74, "HSE06": -2.62, "DD-PBE0": -2.98, "HISS": -3.19, "HSE06, relaxed": -2.66}, "of_which_the_images'_correction_in_r²SCAN_eV": 0.1, "to_add_for_a_free_energy_eV": {"against": "1 bar of F₂", "100 °C": 0.32}}], "notes": ["At charge −1, this is the form into which it settled while its hops were searched, 0.03 eV under the first search's lowest in r²SCAN."], "note_on_the_runs": "A run of rough relaxations has up to four, with the time of all and the steps of the longest.", "run_times": ["rough r²SCAN relaxations of a search, in our DFT code, 18 runs (168 to 169 atoms): 108 to 1,295 s each on 4 vCPUs (AMD EPYC, Intel Xeon).", "relaxations with a learned potential, and not DFT (169 atoms): 5 s on one shared H100.", "r²SCAN relaxation and single point, in our DFT code, 2 runs (169 atoms): 272 to 309 s each on 8 vCPUs (AMD EPYC, Intel Xeon).", "single points in HSE06, DD-PBE0, HISS, with the search for lower states, in our DFT code, 2 runs (169 atoms): 47 to 64 s each on one H100.", "HSE06 relaxation and single point, in our DFT code, 2 runs (169 atoms): 26 to 27 s each on one H100.", "r²SCAN force constants by finite differences, in our DFT code, 3 runs (168 to 169 atoms): 176 to 520 s each on 8 vCPUs (AMD EPYC, Intel Xeon).", "the molecule F₂ in each method, with its modes, in our DFT code (2 atoms): 148 s on 8 vCPUs (AMD EPYC).", "rough r²SCAN relaxations of a search, in our DFT code (168 atoms): 7 s on one H200.", "r²SCAN relaxation and single point, in our DFT code (168 atoms): 14 s on one H200.", "single points in HSE06, DD-PBE0, HISS, with the search for lower states, in our DFT code (168 atoms): 46 s on one H200.", "HSE06 relaxation and single point, in our DFT code (168 atoms): 28 s on one H200.", "single points in r²SCAN, HSE06, DD-PBE0, HISS, with the search for lower states, in our DFT code (168 atoms): 146 s on one H200.", "single points in HSE06, with the search for lower states, in our DFT code (168 atoms): 36 s on one H200."]}